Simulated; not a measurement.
{"formula": "IrCuGa", "space_group": "P-6m2", "property": "orbital make-up of the electronic states", "method": {"name": "r²SCAN, with Löwdin's projections of the states", "program": "our DFT code", "known_error": "In our tests on 61 crystals, our DFT code and VASP agreed within 0.05 eV on a centre and 1 point on a share nine times in ten, but another choice of orbitals often changes a share by 10 to 60% of itself, and typically moves a centre by 0.1 eV, or by 0.3 for an early metal's d and 0.7 for a metal's p."}, "notes": ["Our DFT code projects the states on free atoms' orbitals, made orthogonal by Löwdin's method, and our own script averages over energy, so counts and shares are approximate.", "A shell's centre is the mean energy of the middle 80% of its filled states, over all its element's atoms, and its marks are the means around their 10% and 90% points. Its count includes its share of the bonds, so a formally empty shell has one too.", "Energies are from the Fermi level, and states are counted down to −12 eV, or −17 for Ga 4s and Ga 4p. A shell may have gaps between its marks, so its centre is a mean and needn't be a level. Weight in a distant band can pull a mark far out, and the centre too.", "Densities of states are of both spins, and are converged to about 5%, except beside narrow peaks and in dips. Those at the Fermi level are averaged over about 0.1 eV, so beside a steep edge they take in its tail.", "The rest of the states lies in shells that aren't named, such as most elements' outer s, or in no orbital, as between the atoms. Most metals' empty p shells aren't projected on, so their neighbours' counts and shares take in part of that weight.", "These states are calculated without spin–orbit coupling, which would split Ir 5d."], "values": {"filled_shells": {"Ir 5d": {"electrons_per_atom": 8.2, "centre_eV": -2.77, "lower_mark_eV": -5.6, "upper_mark_eV": -0.7}, "Cu 3d": {"electrons_per_atom": 9.7, "centre_eV": -3.26, "lower_mark_eV": -4.7, "upper_mark_eV": -1.6}, "Ga 4s": {"electrons_per_atom": 1.1, "centre_eV": -7.92, "lower_mark_eV": -10.4, "upper_mark_eV": -3.0}, "Ga 4p": {"electrons_per_atom": 2.4, "centre_eV": -4.62, "lower_mark_eV": -8.3, "upper_mark_eV": -1.5}}, "states_at_the_fermi_level_per_eV_per_atom": 0.31, "mean_states_per_eV_per_atom_in_ranges_from_the_fermi_level": {"−1.5 to 0 eV": 0.84, "−0.3 to 0 eV": 0.37, "0 to 0.3 eV": 0.3, "0 to 1.5 eV": 0.27}, "shares_at_the_fermi_level_percent": {"Ir 5d": 59, "Ga 4p": 18, "Cu 3d": 10, "Ga 4s": 3, "the rest": 10}, "states_at_the_fermi_level_per_eV_per_atom_of_its_element": {"Ir 5d": 0.54, "Cu 3d": 0.096, "Ga 4s": 0.028, "Ga 4p": 0.17}}, "structure": {"cell": {"a": 4.068, "c": 2.77}, "sites": [["Ir", "1a", 0, 0, 0], ["Cu", "1d", "1/3", "2/3", 0.5], ["Ga", "1f", "2/3", "1/3", 0.5]], "relaxed_in": "r²SCAN", "starting_structure": "a calculated one from the Alexandria database"}, "ground_state": {"method": "r²SCAN", "program": "our DFT code", "energy_above_hull_meV_per_atom": 108, "magnetic_order": "none"}, "notes_on_the_results": {"notes": ["Within 1.5 eV of the Fermi level the density of states, per eV and atom and averaged over about 0.1 eV, is highest (1.65) at −1.30 eV. It stays above half of that from −1.83 to −1.02 eV, which reaches beyond those 1.5 eV. Within 1.5 eV of the Fermi level it is lowest (0.24) at +1.45 eV.", "The remaining notes are on the crystal's structure and ground state.", "The crystal's relaxation began in space group P3m1 with 3 atoms in the primitive cell, and ended within 0.03 Å of the higher symmetry of space group P-6m2."]}, "run_times": {"this_property": ["Our DFT code, r²SCAN single point with density of states (3 atoms, 1,300 k-points, 8,664-point k-mesh for the density of states): 33 s on 4 vCPUs (Intel Xeon)."]}}